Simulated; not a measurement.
{"formula": "CdInPSe", "space_group": "R3m", "property": "quasiparticle band gap", "method": {"name": "G₀W₀ from r²SCAN, without phonons or spin–orbit coupling, but for the values that name the coupling", "program": "dft", "known_error": "In our tests on 16 semiconductors with heavy atoms, none an oxide, G₀W₀ from r²SCAN missed the measured band gap by 0.2 eV on average without spin–orbit coupling, and by 0.13 with it."}, "notes": ["For the gap with spin–orbit coupling, each band edge is moved as the coupling moves it in r²SCAN.", "The DFT code gives the quasiparticle levels, and our own scripts extrapolate them in plane waves and k-points and interpolate them onto a denser mesh of k-points."], "values": {"band_gap_eV": 1.48, "gap_type": "direct", "valence_top_at": "Γ", "conduction_bottom_at": "Γ", "least_direct_gap_eV": 1.48, "numerical_error_eV": 0.07, "quasiparticle_weight_at_valence_top": 0.76, "quasiparticle_weight_at_conduction_bottom": 0.78, "gap_between_the_same_states_in_r²SCAN_eV": 1.0, "gap_between_the_same_states_with_bare_exchange_eV": 6.3, "band_gap_with_spin_orbit_eV": 1.42, "least_direct_gap_with_spin_orbit_eV": 1.42}, "structure": {"cell": {"a": 4.211, "c": 20.953}, "sites": [["Cd", "3a", 0, 0, 0], ["In", "3a", 0, 0, 0.4903], ["P", "3a", 0, 0, 0.1207], ["Se", "3a", 0, 0, 0.6165]], "relaxed_in": "r²SCAN+rVV10", "starting_structure": "a calculated one, made by putting other elements into a structure from the Materials Project or the Crystallography Open Database and relaxing it with the learned potential PET-OMat"}, "ground_state": {"method": "r²SCAN+rVV10", "program": "dft", "energy_above_hull_meV_per_atom": 18, "band_gap_eV": 0.96, "magnetic_order": "none"}, "notes_on_the_results": {"notes": ["G₀W₀ starts from r²SCAN without rVV10, whose gap on this structure is 1.00 eV.", "On 108 k-points, with the screening and the empty bands cut off at 100 eV, G₀W₀'s gap is an unconverged 1.36 eV. Extrapolating the mesh, from 64 and 108 points, changes that by +0.06 eV. Extrapolating the basis, by runs with harder PAW files and cutoffs of up to 400 eV on a coarser mesh, and by a remainder that is fitted to higher cutoffs in small cells, changes it by +0.05 eV. The numerical error is about ±0.07 eV, mostly from the k-mesh."]}, "run_times": {"this_property": ["G₀W₀@r²SCAN quasiparticle energies with their ground state, 6 runs (4 atoms): from 7 s (4 k-points, 271 bands, 100 eV screening cutoff) to 44 s (4 k-points, 1,980 bands, 400 eV screening cutoff) on 4 vCPUs (AMD EPYC), summing to 2.3 min.", "r²SCAN+rVV10 single point with band energies (4 atoms, 242 k-points, bands at 22 k-points): 9 s on 4 vCPUs (AMD EPYC).", "r²SCAN single point, 2 runs (4 atoms): 6 s (108 k-points) and 8 s (392 k-points) on 4 vCPUs (AMD EPYC).", "r²SCAN single point with band energies, 4 runs (4 atoms, 242 k-points): from 7 s (bands at 12 k-points) to 17 s (bands at 150 k-points) on 4 vCPUs (AMD EPYC), summing to 43 s.", "r²SCAN+SOC single point with band energies (4 atoms, 196 k-points, with a search for the band edges over many further k-points): 9 s on 16 vCPUs (AMD EPYC).", "Together these used 16 vCPU-minutes."]}}